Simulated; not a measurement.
{"formula": "Nb2Si", "space_group": "Pnma", "property": "surface energy and work function", "of": {"face": "(0 0 1)", "termination": "Nb, with Si at 0.25 Å beneath it as cut"}, "method": {"name": "r²SCAN on a slab", "program": "dft", "known_error": "In our r²SCAN tests, work functions were 0.2 eV too low on average and up to 0.7 (37 faces of 16 crystals), and five elements' mean surface energies within 21% of measurement; compounds' are untested."}, "notes": ["The surface stress is rough: in our test on one face of a metal, it went from 0.8 to 1.9 N/m with the mesh and the thickness.", "The cut breaks 25.3 Nb–Nb (3.09 to 3.34 Å) and 25.3 Nb–Si (2.59 to 2.75 Å) bonds per nm², for the two new faces together.", "The slab is bare and stoichiometric. A learned potential (PET-OMat) chose its cut and starting positions, from which r²SCAN relaxed it. A reconstruction may have been missed, and no other thickness was tried."], "values": {"surface_energy_J_per_m2": 2.5, "work_function_eV": 4.28, "tensile_surface_stress_averaged_over_directions_N_per_m": 0.5, "outer_atoms_move_out_from_slab_middle_A": {"Nb": -0.38}}, "structure": {"cell": {"a": 6.756, "b": 3.504, "c": 8.362}, "sites": [["Nb", "4c", 0.0428, 0.25, 0.1702], ["Nb", "4c", 0.1383, 0.25, 0.5625], ["Si", "4c", 0.2487, 0.25, 0.8596]], "relaxed_in": "r²SCAN", "starting_structure": "a calculated one from the Open Quantum Materials Database", "slab": {"atoms": 24, "thickness_A": 16.7, "surface_cell": {"a": 3.5, "b": 6.76, "gamma": 90.0}}}, "ground_state": {"method": "r²SCAN", "program": "dft", "energy_above_hull_meV_per_atom": 10, "magnetic_order": "none"}, "run_times": {"this_property": ["The learned potential PET-OMat, first guess at the structure, which DFT may not use (12 atoms): 14 s on 4 vCPUs (AMD EPYC).", "The learned potential PET-OMat, screening and relaxations of candidate slabs, 3 runs (at most 112 atoms): from 31 s (1 face) to 3.1 min (14 faces) on 16 vCPUs (AMD EPYC), summing to 4.3 min.", "r²SCAN relaxation in a fixed cell, 4 runs (cell with vacuum): from 19 s (24 atoms, 55 k-points, 6 steps) to 77 s (60 atoms, 20 k-points, 6 steps) on 16 vCPUs (AMD EPYC), summing to 2.8 min.", "r²SCAN single point, 7 runs: from 15 s (12 atoms, 1,120 k-points) to 70 s (60 atoms, 42 k-points, cell with vacuum) on 16 vCPUs (AMD EPYC), summing to 3.5 min.", "Together these used 2.8 vCPU-hours.", "These runs were for 4 cuts of its faces together."]}}